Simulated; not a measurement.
{"material": "ScH₂ on Si(001)", "family": "metallic compounds on silicon and germanium", "design": {"semiconductor": "Si", "face": "(001)", "contact": "ScH2"}, "name": "ScH₂ on Si(001)", "semiconductor": "Si", "semiconductor_face": "(001)", "contact": "ScH2", "contact_structure": "relaxed from COD 9009038", "contact_space_group": "Fm-3m", "spin": "none, so any magnetic order is left out", "terminating_element": null, "segregated_element": null, "method": "Periodic cells of alternating semiconductor and contact, each with two interfaces and its own orientation of the contact, which takes the strain. The learned potential PET-MAD chose each cell's endings and arrangement. Our DFT code then relaxed all but the semiconductor's middle in r²SCAN (PAW, 480 eV). A barrier joins r²SCAN's Fermi level to the bulk's HSE06 band edges through the electrostatic potential in that middle, with spin–orbit coupling in the valence edge. It and the interface energy are means of the cell's two interfaces. The interface energy is against the bulk semiconductor and the strained contact, whose strain energy is the learned potential's, at the chemical potentials given, which are in the middle of any range that is left free, and against the pure element for any added atoms. That with no reservoir has each cell at the potentials that favour it least, of those that the two crystals allow. A relaxation has settled once its forces are under 0.12 eV/Å and the next step promises under 0.03 eV, or once they are under 0.35 eV/Å and two steps have gained under 0.03 eV.", "check_against_measurements": {"summary": "This method failed its comparison with measurements on such contacts. Against published barriers of 12 compound contacts on Si and Ge, half of them sputtered nitrides and most with one reading, it was 0.30 eV off (root mean square). The difference between two contacts was 0.36 eV off, which is worse than the 0.26 eV of predicting none, and had the right sign in only 7 of 18 pairs that differ by 0.2 eV or more. Three of the nitrides, including the worst miss, had an amorphous layer at the interface, which the calculation lacks, but it fails without them too. SiGe and interface energies are unchecked. So these values are this method's, and aren't known to be a real contact's.", "properties": {}}, "notes": ["every interface is clean and at 0 K; the search lets the outer 3 to 4 Å of each crystal mix, which for a reactive metal can take up most or all of the contact, as that may be only 11 Å thick", "the search is short and can miss the lowest arrangement, and the barriers have no image lowering or band bending", "the k-mesh is shifted to leave out the zone's centre, so states at a band's very edge aren't sampled; a negative barrier means that the Fermi level lies in the band, and its size is rough", "VASP supplied the band edges' small steps from the k-mesh to the true extrema, and the spin–orbit shift"], "caution": "Some of these results are doubtful; see the notes after them.", "electron_barrier_eV": 0.15, "hole_barrier_eV": 0.97, "hse06_band_gap_eV": 1.12, "interface_energy_J_per_m2": 0.82, "interface_energy_with_no_reservoir_J_per_m2": 1.98, "values_are": "means over the cells", "cells_without_a_result": 0, "barrier_standard_error_eV": 0.14, "barrier_standard_error_is": "from the 0.14 eV by which such a contact's cells usually scatter", "chemical_potentials_against_the_elements_eV": {"Si": 0.0, "Sc": -1.14, "H": -0.57}, "cells": [{"contact_face": "(100)", "contact_strains_percent": [2.1, 2.1], "area_angstrom2": 59.2, "formula": "H51Sc33Si70", "electron_barrier_eV": 0.15, "hole_barrier_eV": 0.97, "interface_energy_J_per_m2": 0.82, "depth_of_the_deepest_atom_whose_bonding_differs_from_the_bulks_angstrom": 4.1, "k_mesh": [4, 4, 1], "largest_force_eV_per_angstrom": 0.085, "relaxation_settled": true, "thickest_mixed_layer_angstrom": 2.0, "contact_atoms": 84, "contact_atoms_over_3.6_angstrom_from_the_semiconductors": 49, "structure_from_the_learned_potential": {"lattice_angstrom": [[7.693, 0.0, 0.0], [0.0, 7.693, 0.0], [0.206, -1.382, 37.925]], "species": ["Sc", "Sc", "Sc", "Sc", "Sc", "H", "H", "H", "H", "H", "H", "H", "H", "H", "H", "Sc", "Sc", "Sc", "Sc", "Sc", "Si", "Si", "Si", "Si", "Si", "Si", "Si", "Sc", "Sc", "Si", "Si", "Si", "Si", "Si", "Si", "Si", "Si", "Si", "Si", "Si", "Si", "Si", "Si", "Si", "Si", "Si", "Si", "Si", "Si", "Si", "Si", "Si", "Si", "Si", "Si", "Si", "Si", "Si", "Si", "Si", "Si", "Si", "Si", "Si", "Si", "Si", "Si", "Si", "Si", "Si", "Si", "Si", "Si", "Si", "Si", "Si", "Si", "Si", "Si", "Si", "Si", "Si", "Si", "Si", "Si", "Si", "Si", "Si", "Si", "Sc", "Si", "Si", "Si", "H", "Sc", "Sc", "Sc", "Sc", "Sc", "H", "H", "H", "H", "H", "H", "H", "H", "H", "H", "Sc", "Sc", "Sc", "Sc", "Sc", "H", "H", "H", "H", "H", "H", "H", "H", "H", "H", "Sc", "Sc", "Sc", "Sc", "Sc", "H", "H", "H", "H", "H", "H", "H", "H", "H", "H", "Sc", "Sc", "Sc", "Sc", "Sc", "H", "H", "H", "H", "H", "H", "H", "H", "H", "H"], "cartesian_positions_angstrom": [[3.056, 6.014, -16.67], [1.501, 1.405, -16.66], [6.14, 7.578, -16.666], [4.593, 2.951, -16.647], [7.68, 4.486, -16.627], [4.605, 6.758, -15.506], [3.029, 2.158, -15.496], [6.945, 6.082, -15.486], [2.284, 7.524, -15.477], [3.814, 4.482, -15.482], [5.38, 1.44, -15.469], [6.16, 3.665, -15.459], [1.538, 5.295, -15.43], [0.701, 2.913, -15.43], [7.651, 0.683, -15.395], [3.846, 0.596, -14.368], [5.451, 5.211, -14.343], [2.233, 3.683, -14.291], [0.756, 6.866, -14.238], [6.868, 2.242, -14.068], [5.858, 7.556, -12.818], [4.36, 2.882, -12.828], [7.684, 4.674, -12.808], [1.918, 1.249, -12.575], [3.651, 5.172, -12.47], [3.866, 0.16, -11.534], [0.049, 0.176, -11.516], [1.856, 3.677, -11.085], [5.838, 3.909, -10.925], [0.065, 5.81, -10.418], [3.779, 5.872, -10.239], [3.914, 2.013, -10.163], [7.668, 1.988, -10.09], [5.818, 5.801, -8.927], [1.867, 5.732, -8.878], [1.952, 1.905, -8.785], [5.774, 1.951, -8.733], [5.777, 3.91, -7.472], [1.925, 3.842, -7.471], [1.924, 7.65, -7.489], [5.767, 7.675, -7.482], [3.848, 3.865, -6.12], [3.843, -0.02, -6.123], [0.006, 3.859, -6.115], [0.003, -0.008, -6.126], [3.846, 5.77, -4.76], [3.846, 1.923, -4.76], [0.0, 5.77, -4.76], [0.0, 1.923, -4.76], [5.77, 1.923, -3.4], [5.77, 5.77, -3.4], [1.923, 1.923, -3.4], [1.923, 5.77, -3.4], [5.77, 3.846, -2.04], [5.77, 7.693, -2.04], [1.923, 3.846, -2.04], [1.923, 7.693, -2.04], [0.0, 0.0, -0.68], [0.0, 3.846, -0.68], [3.846, 0.0, -0.68], [3.846, 3.846, -0.68], [0.0, 1.923, 0.68], [0.0, 5.77, 0.68], [3.846, 1.923, 0.68], [3.846, 5.77, 0.68], [1.923, 5.77, 2.04], [1.923, 1.923, 2.04], [5.77, 5.77, 2.04], [5.77, 1.923, 2.04], [1.923, 7.693, 3.4], [1.923, 3.846, 3.4], [5.77, 7.693, 3.4], [5.77, 3.846, 3.4], [3.846, 3.846, 4.76], [3.846, 0.0, 4.76], [0.0, 3.846, 4.76], [0.0, 0.0, 4.76], [3.862, 5.738, 6.192], [3.787, 1.955, 6.145], [7.744, 5.796, 6.078], [7.648, 1.892, 6.072], [5.884, 5.752, 7.457], [5.779, 1.921, 7.466], [1.788, 1.929, 7.503], [1.885, 5.727, 7.543], [6.554, 3.831, 8.692], [5.727, 7.654, 8.855], [1.827, 7.641, 8.927], [1.374, 3.883, 8.968], [3.666, 2.174, 9.32], [7.544, 0.501, 10.2], [3.861, 7.198, 10.241], [5.443, 3.808, 10.689], [2.852, 2.234, 11.292], [0.181, 3.054, 11.586], [3.165, 4.663, 11.647], [6.319, 6.209, 11.77], [1.792, 0.116, 11.854], [4.778, 1.558, 12.007], [1.688, 3.874, 12.854], [7.144, 4.651, 12.885], [2.47, 6.183, 12.909], [4.736, 5.448, 12.944], [0.206, 6.956, 12.964], [0.964, 1.613, 12.96], [5.594, 7.686, 12.998], [6.407, 2.311, 12.986], [3.993, 3.155, 13.017], [3.251, 0.819, 13.102], [5.576, 3.888, 14.11], [0.942, 5.416, 14.113], [7.12, 0.794, 14.194], [4.029, 6.945, 14.201], [2.48, 2.368, 14.213], [3.256, 0.809, 15.372], [0.189, 6.942, 15.347], [4.801, 5.4, 15.335], [1.711, 3.896, 15.331], [6.34, 2.353, 15.338], [7.102, 4.642, 15.32], [4.039, 3.128, 15.348], [0.95, 1.578, 15.356], [5.571, 0.029, 15.36], [2.482, 6.183, 15.338], [0.181, 3.114, 16.532], [4.803, 1.575, 16.537], [1.721, 0.032, 16.541], [6.339, 6.179, 16.531], [3.258, 4.65, 16.534], [0.952, 1.571, 17.724], [4.8, 5.412, 17.716], [5.569, 0.028, 17.719], [1.719, 3.881, 17.72], [2.488, 6.183, 17.717], [6.339, 2.342, 17.719], [7.107, 4.645, 17.714], [3.261, 0.803, 17.726], [4.032, 3.109, 17.719], [0.181, 6.952, 17.719], [5.575, 3.875, 18.903], [2.488, 2.338, 18.905], [7.106, 0.802, 18.9], [4.031, 6.954, 18.899], [0.95, 5.415, 18.902], [6.347, 2.333, 20.103], [2.489, 6.183, 20.089], [3.255, 0.795, 20.091], [7.112, 4.647, 20.095], [0.177, 6.957, 20.096], [4.033, 3.1, 20.087], [4.806, 5.415, 20.082], [0.944, 1.567, 20.106], [1.715, 3.872, 20.1], [5.569, 0.038, 20.091]]}, "structure_relaxed_in_r2scan": {"lattice_angstrom": [[7.693, 0.0, 0.0], [0.0, 7.693, 0.0], [0.208, -1.308, 37.92]], "species": ["Sc", "Sc", "Sc", "Sc", "Sc", "H", "H", "H", "H", "H", "H", "H", "H", "H", "H", "Sc", "Sc", "Sc", "Sc", "Sc", "Si", "Si", "Si", "Si", "Si", "Si", "Si", "Sc", "Sc", "Si", "Si", "Si", "Si", "Si", "Si", "Si", "Si", "Si", "Si", "Si", "Si", "Si", "Si", "Si", "Si", "Si", "Si", "Si", "Si", "Si", "Si", "Si", "Si", "Si", "Si", "Si", "Si", "Si", "Si", "Si", "Si", "Si", "Si", "Si", "Si", "Si", "Si", "Si", "Si", "Si", "Si", "Si", "Si", "Si", "Si", "Si", "Si", "Si", "Si", "Si", "Si", "Si", "Si", "Si", "Si", "Si", "Si", "Si", "Si", "Sc", "Si", "Si", "Si", "H", "Sc", "Sc", "Sc", "Sc", "Sc", "H", "H", "H", "H", "H", "H", "H", "H", "H", "H", "Sc", "Sc", "Sc", "Sc", "Sc", "H", "H", "H", "H", "H", "H", "H", "H", "H", "H", "Sc", "Sc", "Sc", "Sc", "Sc", "H", "H", "H", "H", "H", "H", "H", "H", "H", "H", "Sc", "Sc", "Sc", "Sc", "Sc", "H", "H", "H", "H", "H", "H", "H", "H", "H", "H"], "cartesian_positions_angstrom": [[3.066, 5.943, -16.73], [1.518, 1.328, -16.709], [6.158, 7.501, -16.712], [4.598, 2.88, -16.693], [7.69, 4.418, -16.615], [4.61, 6.702, -15.56], [3.047, 2.062, -15.56], [6.978, 6.043, -15.533], [2.312, 7.454, -15.507], [3.81, 4.417, -15.568], [5.401, 1.359, -15.524], [6.141, 3.574, -15.545], [1.566, 5.253, -15.487], [0.7, 2.802, -15.512], [7.674, 0.604, -15.426], [3.871, 0.547, -14.422], [5.446, 5.163, -14.473], [2.237, 3.589, -14.416], [0.799, 6.795, -14.264], [6.855, 2.151, -14.212], [5.867, 7.412, -12.836], [4.37, 2.884, -12.97], [7.678, 4.492, -13.165], [1.95, 1.244, -12.628], [3.589, 5.167, -12.624], [3.913, 0.226, -11.528], [0.071, 0.068, -11.524], [1.736, 3.721, -11.255], [5.895, 3.982, -11.126], [0.078, 5.792, -10.259], [3.777, 5.879, -10.343], [3.88, 2.105, -10.197], [7.647, 1.968, -10.196], [5.802, 5.832, -8.908], [1.93, 5.772, -8.836], [1.923, 1.935, -8.833], [5.759, 1.989, -8.784], [5.776, 3.922, -7.474], [1.931, 3.85, -7.468], [1.936, 7.702, -7.485], [5.743, 7.72, -7.498], [3.854, 3.857, -6.116], [3.842, 0.001, -6.116], [0.004, 3.864, -6.116], [-0.006, -0.008, -6.14], [3.846, 5.77, -4.76], [3.846, 1.923, -4.76], [0.0, 5.77, -4.76], [0.0, 1.923, -4.76], [5.77, 1.923, -3.4], [5.77, 5.77, -3.4], [1.923, 1.923, -3.4], [1.923, 5.77, -3.4], [5.77, 3.846, -2.04], [5.77, 7.693, -2.04], [1.923, 3.846, -2.04], [1.923, 7.693, -2.04], [0.0, 0.0, -0.68], [0.0, 3.846, -0.68], [3.846, 0.0, -0.68], [3.846, 3.846, -0.68], [0.0, 1.923, 0.68], [0.0, 5.77, 0.68], [3.846, 1.923, 0.68], [3.846, 5.77, 0.68], [1.923, 5.77, 2.04], [1.923, 1.923, 2.04], [5.77, 5.77, 2.04], [5.77, 1.923, 2.04], [1.923, 7.693, 3.4], [1.923, 3.846, 3.4], [5.77, 7.693, 3.4], [5.77, 3.846, 3.4], [3.846, 3.846, 4.76], [3.846, 0.0, 4.76], [0.0, 3.846, 4.76], [0.0, 0.0, 4.76], [3.84, 5.744, 6.203], [3.777, 1.956, 6.137], [7.732, 5.795, 6.094], [7.639, 1.891, 6.08], [5.864, 5.744, 7.486], [5.758, 1.887, 7.472], [1.781, 1.965, 7.491], [1.862, 5.751, 7.58], [6.542, 3.804, 8.713], [5.714, 7.633, 8.923], [1.813, 7.694, 8.952], [1.347, 3.894, 9.006], [3.615, 2.128, 9.39], [7.546, 0.601, 10.217], [3.845, 7.135, 10.301], [5.415, 3.801, 10.702], [2.888, 2.098, 11.341], [0.185, 3.086, 11.642], [3.168, 4.712, 11.712], [6.406, 6.169, 11.782], [1.829, 0.111, 11.883], [4.802, 1.537, 12.039], [1.699, 3.868, 12.871], [7.168, 4.637, 12.908], [2.496, 6.199, 12.944], [4.775, 5.443, 12.941], [0.232, 6.95, 12.966], [0.984, 1.634, 12.956], [5.649, 7.651, 12.977], [6.45, 2.307, 12.991], [4.022, 3.142, 13.027], [3.285, 0.808, 13.128], [5.593, 3.884, 14.128], [0.963, 5.411, 14.096], [7.15, 0.788, 14.207], [4.061, 6.931, 14.194], [2.506, 2.373, 14.215], [3.273, 0.804, 15.361], [0.217, 6.93, 15.338], [4.827, 5.398, 15.333], [1.726, 3.898, 15.331], [6.365, 2.349, 15.33], [7.133, 4.643, 15.314], [4.059, 3.13, 15.343], [0.974, 1.579, 15.345], [5.601, 0.02, 15.345], [2.508, 6.177, 15.331], [0.197, 3.112, 16.518], [4.82, 1.572, 16.499], [1.747, 0.029, 16.511], [6.358, 6.178, 16.515], [3.286, 4.645, 16.511], [0.966, 1.575, 17.7], [4.817, 5.411, 17.695], [5.582, 0.03, 17.693], [1.734, 3.882, 17.698], [2.501, 6.181, 17.69], [6.354, 2.341, 17.702], [7.131, 4.643, 17.695], [3.282, 0.801, 17.696], [4.051, 3.107, 17.696], [0.204, 6.945, 17.691], [5.591, 3.873, 18.884], [2.499, 2.333, 18.878], [7.122, 0.804, 18.862], [4.05, 6.955, 18.875], [0.964, 5.414, 18.879], [6.369, 2.335, 20.059], [2.501, 6.18, 20.041], [3.266, 0.795, 20.044], [7.133, 4.64, 20.064], [0.193, 6.958, 20.056], [4.042, 3.099, 20.027], [4.823, 5.421, 20.038], [0.957, 1.569, 20.063], [1.721, 3.873, 20.057], [5.586, 0.039, 20.048]]}}], "notes_on_the_results": {"notes": ["in its cell the two crystals have mixed, so the interface isn't abrupt: the barrier there is that of the mixed layer found, and not of the contact's own crystal and face, and the interface energy includes the heat of that reaction, as far as this thin cell and short search let it go", "the search could add or remove atoms at the chemical potentials given, as if from a reservoir, and the interface energy includes what that gained; had the two crystals been their only source, with pure elements left over, the same cells would give 1.98 J/m², or less if those elements reacted in turn"]}, "run_times": ["structure search with the learned potential PET-MAD, 2 runs (128 to 154 atoms): 1,037 to 1,263 s each on 16 vCPUs (AMD EPYC).", "r²SCAN relaxation in our DFT code (154 atoms): 121 s on 16 vCPUs (AMD EPYC).", "r²SCAN single point in our DFT code (154 atoms): 182 s on 16 vCPUs (AMD EPYC)."]}